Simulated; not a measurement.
{"fragment": "Si2H6", "formula": "Si2H6", "covered_by": "CH2CHCH2*, 4 in the cell, or 2.5 a nm²", "face": "IrSi(011)", "about": "Part of a network of reactions for the thermal atomic layer deposition of IrSi on itself. The slab was cut from the crystal at rev-vdW-DF2's lattice (a = 5.556, b = 3.295, c = 6.265 Å), and is 7.4 Å thick, with its lowest 50% of atoms held and Si outermost. In rev-vdW-DF2 it had the lowest surface energy, by only 1 to 3%, of 38 endings of 9 low-index faces that aren't polar, each in its smallest cell, at chemical potentials midway between those of the film's equilibria with its two neighbouring solids. In rev-vdW-DF2's tests of this slab with Cl, CO and an adatom, a finer k-mesh than the energies' moved an energy of adsorption by up to 0.03 eV (1.6%), and more held layers by 0.07 eV (4.1%), where the percentages are of those energies' mean size.", "method": "Plane-wave PAW DFT in our DFT code. rev-vdW-DF2 made the structures and vibrations, from starts that learned potentials proposed, and r²SCAN+rVV10, optB88-vdW and RPBE are single points on those structures. optB88-vdW is close kin to rev-vdW-DF2, so their agreement shows little. RPBE has no dispersion, so it binds large fragments too weakly, to the slab and to each other. A star marks what is adsorbed. Energies are electronic, with no zero-point energy unless they say so. PET-MAD ran with D3 dispersion. The slab is Ir48Si48, with its lowest 48 atoms held, in a cell of 1.57 nm² by 27.5 Å, with a dipole correction. Its k-mesh is 2×2 shifted for structures and 2×2 shifted for energies, which are extrapolated from a Gaussian smearing of 0.2 eV. Each energy had a search for lower electronic states. rev-vdW-DF2's also tested for a magnet, and the other methods have spin only where it found one. In a bond or a structure the slab's atoms are marked (s) and the layer's (l), and z is from the slab's highest atom under the layer alone. Atoms count as bonded within 1.22 times the sum of their covalent radii plus 0.1 Å, and hollows of different stacking aren't told apart. Wavenumbers are with the slab held still, so by the reduced mass the stretch of a bond to one of its atoms is too low, by up to about half where that atom is much the lighter. The layer is held still too, so the stretch of a heavy atom's bond to one of its light atoms can be several times too low. The layer's copies are spectators, and whatever the equation names is added to them. Every structure has that same count, which stay whole on the slab but are arranged anew, and its energy is taken against the layer alone, as its own search arranged it, which needn't be the lowest way. What is added can squeeze the spectators into the rest of a small cell, which can cost more than on a wide face at this coverage. Only a metal atom that is added, bare or in a complex, may bond to spectators, and not if one of its ligands is their like. Any other bond to one counts as another species, and so as another step. Whether such a layer would form, or last at a process's temperature, isn't tested here.", "the_layer_alone_in_rev-vdW-DF2": {"copies_by_their_bonds": {"C to 1 Ir; C to 1 Si (×2)": 4}}, "known_errors": ["Against 9 binding energies of H, O and small molecules on Ru, Rh and Ir, derived from measurements, the mean absolute error was 0.33 eV (29% of the mean size) in rev-vdW-DF2, 0.49 (43%) in r²SCAN+rVV10, 0.33 (29%) in optB88-vdW and 0.29 (25%) in RPBE. In rev-vdW-DF2, all of them were too strong. RPBE's error is mostly that of NH₃ and two alkanes, which it binds too weakly or not at all. In rev-vdW-DF2, 7 differences between them of over 0.2 eV (0.61 on average) were 25% off, and 100% had the right sign. So rev-vdW-DF2 missed our pass mark (0.2 eV and 25%, with differences under 50% off and 85% right in sign). Trends between faces are barely tested. No measured case had a halogen, a precursor or a large ligand, or was on Mo or a compound.", "That check is of clean faces. Among spectators only two values were checked, water's binding among O on Ru and CO's barrier to burning among O on Rh (with 0.44 of a layer, against the measured 0.5), and the mean absolute error was 0.18 eV (20% of the mean size) in rev-vdW-DF2, 0.33 (37%) in r²SCAN+rVV10, 0.18 (21%) in optB88-vdW and 0.27 (30%) in RPBE. These are too few for a pass.", "A lower arrangement may exist. A fragment that is no step's reactant has seldom had such a start.", "Of 161 random states and tops on covered faces, a search twice as long from another seed found one lower by over 0.1 eV for 29 (18%), by 1.12 eV at most, and only a higher one for 25. It found one for 1 of the 2 that had none.", "In 14 random cases with no spin in the narrower cells, VASP's r²SCAN+rVV10 gave the saddles' heights over their two ends within 0.008 eV of this program's on average (1.0% of their mean size), and 0.04 eV at worst."], "search": "The learned potential PET-MAD relaxed 56 starts, and then 32 changes to the lowest. The starts brought the free molecule down onto the layer or into a hole in it, or took its poses from the clean face, so a lower form may lie behind a barrier. Some were set aside, as it broke up (16 starts). Another learned potential relaxed the lowest again. DFT relaxed 5 of the proposed structures.", "reaction": "Si2H6(g) → Si2H6*", "its_energy_eV": {"covered": {"rev-vdW-DF2": -0.35, "r²SCAN+rVV10": -0.37, "optB88-vdW": -0.47, "RPBE": 0.26, "range": "0.73 eV, 201% of their mean size (0.12 eV without RPBE)", "signs": "differ, but only by RPBE's"}, "clean": {"rev-vdW-DF2": -0.45, "r²SCAN+rVV10": -0.53, "optB88-vdW": -0.47, "RPBE": 0.3}}, "rise_from_the_clean_face_eV": {"rev-vdW-DF2": 0.1, "r²SCAN+rVV10": 0.16, "optB88-vdW": 0.0, "RPBE": -0.05, "range": "0.21 eV, of values near zero (0.16 eV without RPBE)", "signs": "differ, but only by RPBE's"}, "in_rev-vdW-DF2": {"bonded": "it lies clear of the slab", "bonded_on_the_clean_face": "H to 1 Ir", "bonds_to_the_slab_Å": "none, and the nearest contact is 3.30 Å", "own_bonds_Å": {"Si1–H2": 1.5, "Si1–H3": 1.5, "Si1–H4": 1.5, "Si1–Si5": 2.35, "Si5–H6": 1.49, "Si5–H7": 1.5, "Si5–H8": 1.49}, "bader_charge_e": -0.0, "bader_charges_e": {"Si1": 1.94, "H2": -0.65, "H3": -0.64, "H4": -0.65, "Si5": 1.93, "H6": -0.65, "H7": -0.65, "H8": -0.64}, "work_function_eV": {"the_layer_alone": 4.29, "with_it": 4.34}, "wavenumbers_cm-1": "41 53 54 73 87 132 194 374 386 416 605 612 815 888 911 912 924 927 2118 2141 2144 2149 2155 2163", "to_the_nearest_spectators_Å": ["H4–H(l) 3.00", "Si1–H(l) 3.08", "Si1–H(l) 3.09"], "structure_Å": "Si1 0.00 0.00 3.69; H2 1.32 0.34 4.30; H3 0.17 -0.12 2.21; H4 -0.95 1.12 3.96; Si5 -0.79 -2.00 4.65; H6 -1.19 -1.75 6.06; H7 -1.98 -2.52 3.91; H8 0.28 -3.04 4.63; H(l) -0.64 3.74 2.52; H(l) 1.70 -2.08 2.19; H(l) -2.72 -0.75 2.43"}, "notes": ["Si2H6* is bound differently on the clean face (H to 1 Ir), so the two faces' values are of unlike states."], "doubts": ["Some of these results are doubtful; see the notes after them."], "notes_on_the_results": {"doubts": ["On PET-MAD 16 of 56 starts of Si2H6* broke up, so it may split where it reaches the slab, as most of those starts put it in a ready hole in the layer. Its state is only the lowest that stayed whole.", "In rev-vdW-DF2 3 of 5 starts of Si2H6* on the clean face didn't stay as they were. The lowest of those became SiH2SiH2* + 2 H*, 1.15 eV below the given state, which may be short-lived.", "On PET-MAD 13 of 40 starts of Si2H6* on the clean face broke up, so it may split as it lands. Its state is only the lowest that stayed whole."]}, "run_times": ["a search for a fragment's layers with the learned potential PET-MAD (208 atoms): 10,047 s on 16 vCPUs (AMD EPYC).", "anneals by molecular dynamics, and relaxations with a learned potential, and not DFT (128 atoms): 137 s on one shared H100.", "relaxations with a learned potential, and not DFT, 2 runs (128 to 136 atoms): 2 s each on one shared H100.", "rev-vdW-DF2 relaxation of a slab in our DFT code, 9 runs (128 to 136 atoms): 119 to 346 s each on 16 vCPUs (AMD EPYC).", "rev-vdW-DF2 single point on a slab in our DFT code, with a search for lower electronic states, 4 runs (128 to 136 atoms): 56 to 772 s each on 16 vCPUs (AMD EPYC, Intel Xeon).", "a search for a fragment's poses with the learned potential PET-MAD (104 atoms): 330 s on 16 vCPUs (Intel Xeon).", "a search for a fragment's poses among spectators with the learned potential PET-MAD (136 atoms): 470 s on 16 vCPUs (AMD EPYC).", "r²SCAN+rVV10 single point on a slab in our DFT code, with a search for lower electronic states, 2 runs (128 to 136 atoms): 198 to 270 s each on 16 vCPUs (AMD EPYC, Intel Xeon).", "optB88-vdW single point on a slab in our DFT code, with a search for lower electronic states, 2 runs (128 to 136 atoms): 45 to 48 s each on 16 vCPUs (AMD EPYC).", "RPBE single point on a slab in our DFT code, with a search for lower electronic states, 2 runs (128 to 136 atoms): 38 to 44 s each on 16 vCPUs (AMD EPYC, Intel Xeon).", "rev-vdW-DF2 force constants of an adsorbate by finite differences in our DFT code, 2 runs (136 atoms): 521 to 831 s each on 16 vCPUs (AMD EPYC, Intel Xeon)."]}